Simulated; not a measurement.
{"formula": "Ce2BiSbSe2", "space_group": "P-4m2", "property": "relaxed structure and formation energy", "method": {"name": "r²SCAN+rVV10", "program": "dft"}, "notes": ["A learned potential took the relaxation's first steps, and DFT finished it. No distortion of lower symmetry was looked for, except any that an order of spins or orbitals brings, so the crystal may be unstable against one.", "The values with spin–orbit coupling rest on a further run, with no atom moved and the spins started along c. All the others leave it out.", "The hull is built from a list of measured and predicted phases of these elements, in the same method. Most of those were relaxed by a learned potential and then loosely by DFT, which in a few left the potential's cell as it was.", "Without spin–orbit coupling, which lowers free atoms of Tl, Pb, Bi and Po, the cohesive energy is too high.", "Our list of phases has no other structure of this formula, so none was compared.", "r²SCAN leaves the 4f electron of trivalent Ce at the Fermi level, which can make an insulator a metal. A partly filled 4f shell has several states in r²SCAN, and a calculation can end in one that is up to 0.1 eV per atom above the lowest.", "r²SCAN+rVV10 can give a metal moments that are too large, or that the real one lacks, and can choose the wrong order.", "The moment on Ce is the spin alone, without the orbital moment, which opposes the spin and is usually larger."], "caution": "Some of these results are doubtful; see the notes after them.", "values": {"formation_energy_eV_per_atom": -1.602, "energy_above_hull_meV_per_atom": 0, "cohesive_energy_eV_per_atom": 4.84, "band_gap_eV": 0.0, "states_at_fermi_level_per_eV_per_atom": null, "unenhanced_sommerfeld_coefficient_mJ_per_K2_per_mol_of_atoms": null, "density_g_per_cm3": 7.65, "volume_Å3_per_atom": 27.82, "magnetic_order": "antiferromagnetic", "kind_of_order_is_decided_in_this_method": false, "net_moment_μB_per_formula_unit": 0.0, "formation_energy_with_spin_orbit_eV_per_atom": -1.593, "band_gap_with_spin_orbit_eV": 0.0, "states_at_fermi_level_with_spin_orbit_per_eV_per_atom": null, "dimensions_of_bonding": 3, "is_polar": false, "nearest_neighbours_Å": {"Ce–Se": 3.0, "Bi–Sb": 3.03}, "neighbours": {"Ce": "5 Se (1 at 3.00 and 4 at 3.09 Å), 2 Bi at 3.48 Å and 2 Sb at 3.48 Å", "Bi": "4 Sb at 3.03 Å and 4 Ce at 3.48 Å", "Sb": "4 Bi at 3.03 Å and 4 Ce at 3.48 Å", "Se": "5 Ce (1 at 3.00 and 4 at 3.09 Å) [SeCe₅ square pyramid]"}, "lowest_mixture_of_other_formulas": [{"formula": "CeSbSe", "space_group": "P4/nmm", "share_of_atoms": 0.5, "formation_energy_eV_per_atom": -1.653, "structure_is_from": "the Materials Project"}, {"formula": "CeBiSe", "space_group": "P4/nmm", "share_of_atoms": 0.5, "formation_energy_eV_per_atom": -1.547, "structure_is_by_analogy": true}], "energy_above_that_mixture_meV_per_atom": -2}, "structure": {"cell": {"a": 4.278, "c": 9.119}, "sites": [["Ce", "2g", 0, 0.5, 0.3015], ["Bi", "1a", 0, 0, 0], ["Sb", "1b", 0.5, 0.5, 0], ["Se", "2g", 0, 0.5, 0.6308]], "relaxed_in": "r²SCAN+rVV10", "before_relaxation": {"source": "a calculated one from the Open Quantum Materials Database", "space_group": "P-4m2", "cell": {"a": 4.327, "c": 9.315}, "sites": [["Ce", "2g", 0, 0.5, 0.2997], ["Bi", "1a", 0, 0, 0], ["Sb", "1b", 0.5, 0.5, 0], ["Se", "2g", 0, 0.5, 0.6295]]}}, "notes_on_the_results": {"notes": ["Through its 5 Se, Ce shares edges with 8 Ce, and corners with 4 Ce (Ce–Se–Ce 157°). That count leaves out Bi and Sb.", "The formation energy is relative to fcc Ce, rhombohedral Bi, rhombohedral Sb and trigonal Se.", "The magnetic order is undecided, since the states that were compared may fill their orbitals differently.", "It has no gap, as the valence and conduction bands overlap, by at least 0.08 eV.", "With spin–orbit coupling it has no gap, as the valence and conduction bands overlap by at least 0.06 eV. Without it there is none, as they overlap by at least 0.08 eV. The two overlaps come from different k-points, so a change in them needn't all be the coupling's.", "Its bands, in r²SCAN+rVV10, touch or overlap only slightly, and that functional can close a real gap.", "No value is given for the states at the Fermi level or the Sommerfeld coefficient, since the states vary too steeply with energy there for an average to describe them."], "on_the_method": {"known_error": "On compounds with a large volume per atom in our tests, it missed measured formation enthalpies by 0.06 eV per atom and volumes by 1.7% on average. Its competing phases and elements may have used any of our builds. Put on one zero, their energies agreed within 0.13 meV per atom in nine of ten, but about one magnetic run in fifty ended in another state."}}, "run_times": {"relaxation_and_ground_state": ["The learned potential PET-MAD, first guess at the structure, which DFT may not use (6 atoms): 9 s on 4 vCPUs (AMD EPYC).", "r²SCAN+rVV10 single point, 7 runs (6 atoms, spin-polarised): from 89 s (64 k-points) to 6.7 min (512 k-points) on 4 vCPUs (Intel Xeon), summing to 25 min.", "r²SCAN+rVV10 single point, 7 runs (spin-polarised): from 51 s (12 atoms, 196 k-points, light settings) to 23 min (24 atoms, 128 k-points) on 16 vCPUs (Intel Xeon), summing to 54 min.", "r²SCAN+rVV10 relaxation, 3 runs (spin-polarised): from 2.6 min (12 atoms, 108 k-points, 4 steps) to 22 min (24 atoms, 54 k-points, 4 steps) on 16 vCPUs (Intel Xeon), summing to 28 min.", "r²SCAN+rVV10 single point (6 atoms, 294 k-points, light settings): 16 s on 4 vCPUs (Intel Xeon).", "r²SCAN+rVV10 relaxation, with its SCF unconverged (24 atoms, 54 k-points, spin-polarised): 5.3 min on 16 vCPUs (Intel Xeon).", "r²SCAN+rVV10 single point with band energies, 3 runs (24 atoms, 128 k-points, spin-polarised): from 24 min (bands at 22 k-points) to 28 min (bands at 7 k-points) on 16 vCPUs (Intel Xeon), summing to 76 min.", "r²SCAN+rVV10 single point with density of states (24 atoms, 32 k-points, 256-point k-mesh for the density of states, spin-polarised): 9.1 min on 16 vCPUs (Intel Xeon).", "r²SCAN+rVV10+SOC single point with density of states, with its SCF unconverged (24 atoms, 32 k-points, 256-point k-mesh for the density of states): 60 min on 16 vCPUs (Intel Xeon).", "r²SCAN+rVV10+SOC single point with density of states (24 atoms, 32 k-points, 256-point k-mesh for the density of states): 67 min on 32 vCPUs (Intel Xeon).", "r²SCAN+rVV10+SOC single point with band energies, with its SCF unconverged, 2 runs (24 atoms, 32 k-points, bands at 11 k-points): 68 min to 1.7 h each on 16 vCPUs (Intel Xeon).", "r²SCAN+rVV10+SOC single point with band energies (24 atoms, 32 k-points, bands at 11 k-points): 65 min on 32 vCPUs (Intel Xeon).", "Together these used 179 vCPU-hours."]}}